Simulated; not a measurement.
{"series": "Capture at the levels of v_Zr in Hf₀.₅Zr₀.₅O₂ in hafnia's polar orthorhombic form, with Hf and Zr in alternate (001) planes", "what_changes": "the charge", "about": "These values are gathered from the members' own records, and the series may have further members that aren't given here. A pair of members is compared in the methods that have both. The methods disagree on it if two put it in opposite orders, each by more than any stated margin, and it's otherwise too close to tell if one is within that margin. Signs are counted likewise. A percentage is null where the mean size is within the margin. Agreement between methods doesn't show that they're right.", "quantities": [{"quantity": "the level above the valence band, in eV", "methods_and_checks": ["DFT, in supercells of 120 to 224 sites, with the screened hybrid HSE06, r²SCAN with 1/ε∞ of exact exchange (DD-r²SCAN), the middle-range hybrid HISS and plain r²SCAN. Each has its own band edges and its own curves, along the line between the two charges' minima. A small v is a vacancy. HSE06's levels passed their lab check, missing 55 measured ones, mostly in Si, Ge and GaN, by 0.13 eV on average (10% of the gap), while HISS's and r²SCAN's failed it. HSE06's differences within a host missed by 0.14 eV, nearly their own mean size, its only three in oxides were about 0.4 eV too shallow, and no gate oxide or silicon nitride was checked."], "members": [{"member": "(0/-1)", "note": "Its own record has further notes.", "HSE06": 1.55, "DD-r²SCAN": 1.73, "HISS": 2.06, "r²SCAN": 0.65}, {"member": "(-1/-2)", "note": "Its own record has further notes.", "HSE06": 1.86, "DD-r²SCAN": 2.19, "HISS": 2.38, "r²SCAN": 1.07}, {"member": "(-3/-4)", "note": "-3 is never the stable charge. Its own record has further notes.", "HSE06": 1.82, "DD-r²SCAN": 2.26, "HISS": 2.45, "r²SCAN": 1.08}], "agreement": {"margin": 0.03, "all methods": {"on_each_member's_sign": {"disagree": 0}}, "DD-r²SCAN against HSE06": {"on_each_member's_sign": {"disagree": 0}, "mean_difference": 0.317, "mean_absolute_difference_as_percent_of_the_mean_size": 18.2, "mean_absolute_difference_in_changes_between_members_as_percent_of_their_mean_size": 83.9}, "HISS against HSE06": {"on_each_member's_sign": {"disagree": 0}, "mean_difference": 0.553, "mean_absolute_difference_as_percent_of_the_mean_size": 31.7, "mean_absolute_difference_in_changes_between_members_as_percent_of_their_mean_size": 38.7}, "r²SCAN against HSE06": {"on_each_member's_sign": {"disagree": 0}, "on_each_pair's_order": {"disagree": 0}, "mean_difference": -0.81, "mean_absolute_difference_as_percent_of_the_mean_size": 46.5, "mean_absolute_difference_in_changes_between_members_as_percent_of_their_mean_size": 51.6}}}, {"quantity": "the mean of the two charges' relaxation energies, in eV", "methods_and_checks": ["DFT, in supercells of 120 to 224 sites, with the screened hybrid HSE06, r²SCAN with 1/ε∞ of exact exchange (DD-r²SCAN), the middle-range hybrid HISS and plain r²SCAN. Each has its own band edges and its own curves, along the line between the two charges' minima. A small v is a vacancy. These missed their lab check: 20 in HSE06, mostly in GaN, were too large by 0.17 eV on average (53% of their mean), as an offset and not a factor, though changes within a host were good to 28%."], "members": [{"member": "(0/-1)", "note": "Its own record has further notes. HSE06's, HISS's and r²SCAN's rest on an extended curve.", "HSE06": 3.45, "DD-r²SCAN": 3.39, "HISS": 4.1, "r²SCAN": 2.68}, {"member": "(-1/-2)", "note": "Its own record has further notes. r²SCAN's rests on an extended curve.", "HSE06": 1.54, "DD-r²SCAN": 1.59, "HISS": 1.68, "r²SCAN": 1.24}, {"member": "(-3/-4)", "note": "-3 is never the stable charge. Its own record has further notes.", "HSE06": 1.54, "DD-r²SCAN": 1.64, "HISS": 1.75, "r²SCAN": 1.18}], "agreement": {"margin": 0.03, "all methods": {"on_each_member's_sign": {"disagree": 0}}, "DD-r²SCAN against HSE06": {"on_each_member's_sign": {"disagree": 0}, "on_each_pair's_order": {"disagree": 0}, "mean_difference": 0.03, "mean_absolute_difference_as_percent_of_the_mean_size": 3.2, "mean_absolute_difference_in_changes_between_members_as_percent_of_their_mean_size": 8.4}, "HISS against HSE06": {"on_each_member's_sign": {"disagree": 0}, "on_each_pair's_order": {"disagree": 0}, "mean_difference": 0.333, "mean_absolute_difference_as_percent_of_the_mean_size": 15.3, "mean_absolute_difference_in_changes_between_members_as_percent_of_their_mean_size": 26.7}, "r²SCAN against HSE06": {"on_each_member's_sign": {"disagree": 0}, "on_each_pair's_order": {"disagree": 0}, "mean_difference": -0.477, "mean_absolute_difference_as_percent_of_the_mean_size": 21.9, "mean_absolute_difference_in_changes_between_members_as_percent_of_their_mean_size": 24.6}}}, {"quantity": "the classical barrier to capturing an electron, in eV, where the level is in the gap and the curves give one under 2.5", "methods_and_checks": ["DFT, in supercells of 120 to 224 sites, with the screened hybrid HSE06, r²SCAN with 1/ε∞ of exact exchange (DD-r²SCAN), the middle-range hybrid HISS and plain r²SCAN. Each has its own band edges and its own curves, along the line between the two charges' minima. A small v is a vacancy. These missed their lab check: half of 16 in HSE06 were 0.12 to 2.3 eV where the measured activation energy is under 0.09, so a high one doesn't show that the real capture is slow."], "members": [{"member": "(0/-1)", "note": "Its own record has further notes. HSE06's, DD-r²SCAN's, HISS's and r²SCAN's rest on an extended curve.", "HSE06": 0.02, "DD-r²SCAN": 0.0, "HISS": 0.05, "r²SCAN": 0.0}, {"member": "(-1/-2)", "note": "Its own record has further notes."}, {"member": "(-3/-4)", "note": "-3 is never the stable charge. Its own record has further notes."}]}, {"quantity": "the classical barrier to capturing a hole, in eV, where the level is in the gap and the curves give one under 2.5", "methods_and_checks": ["DFT, in supercells of 120 to 224 sites, with the screened hybrid HSE06, r²SCAN with 1/ε∞ of exact exchange (DD-r²SCAN), the middle-range hybrid HISS and plain r²SCAN. Each has its own band edges and its own curves, along the line between the two charges' minima. A small v is a vacancy. These missed their lab check: half of 16 in HSE06 were 0.12 to 2.3 eV where the measured activation energy is under 0.09, so a high one doesn't show that the real capture is slow."], "members": [{"member": "(0/-1)", "note": "Its own record has further notes."}, {"member": "(-1/-2)", "note": "Its own record has further notes. HSE06's, DD-r²SCAN's, HISS's and r²SCAN's rest on an extended curve.", "HSE06": 0.02, "HISS": 0.09, "r²SCAN": 0.0}, {"member": "(-3/-4)", "note": "-3 is never the stable charge. Its own record has further notes. HSE06's, DD-r²SCAN's, HISS's and r²SCAN's rest on an extended curve.", "HSE06": 0.02, "r²SCAN": 0.05}]}]}